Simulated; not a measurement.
{"formula": "YScZr2N4", "space_group": "Imma", "property": "Bader charges", "method": {"name": "r²SCAN, with Bader's analysis of the density", "program": "our DFT code", "known_error": "In our tests on over 100 crystals, our DFT code's and VASP's mean charges of an element differed by 0.01 e in the median, and by about 0.3 e at most, in perchlorates, where our DFT code's match a calculation with all the electrons."}, "notes": ["Sites are numbered by element in the order of the structure's list, and are given only where an element's atoms differ by 0.05 e or more.", "A Bader charge is not an oxidation state: in a salt it's usually smaller, and in an alloy it also counts how the atoms share the space.", "Our own script averages the atoms' charges, and gives any maximum of the density on a bond between two like atoms of a non-metal or metalloid to those atoms.", "Electrons between the atoms, as in an electride, count as an atom's unless the density has a maximum there."], "values": {"mean_charges_e": {"Y": 1.83, "Sc": 1.78, "Zr": 2.1, "N": -1.95}, "charges_of_unlike_sites_e": {"Zr1": 2.05, "Zr2": 2.15}, "mean_basin_volumes_Å3": {"Y": 12.3, "Sc": 9.4, "Zr": 11.4, "N": 13.8}}, "structure": {"cell": {"a": 6.547, "b": 6.569, "c": 9.272}, "sites": [["Y", "4c", 0.25, 0.25, 0.25], ["Sc", "4a", 0, 0, 0], ["Zr", "4b", 0, 0, 0.5], ["Zr", "4d", 0.25, 0.25, 0.75], ["N", "8h", 0, 0.0123, 0.7493], ["N", "8i", 0.251, 0.25, 0.9941]], "relaxed_in": "r²SCAN", "starting_structure": "a calculated one from the Alexandria database"}, "ground_state": {"method": "r²SCAN", "program": "our DFT code", "energy_above_hull_meV_per_atom": 28, "magnetic_order": "none"}, "run_times": {"this_property": ["Our DFT code, r²SCAN single point with Bader charges (16 atoms, 432 k-points): 11 s on 16 vCPUs (AMD EPYC)."]}}